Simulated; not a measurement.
{"formula": "GdYV2O8", "space_group": "I-4m2", "property": "electric field gradients and quadrupole couplings", "method": {"name": "r²SCAN", "program": "our DFT code", "known_error": "In our tests on 74 crystals, none a known magnet or with a U, 83 quadrupole couplings lay typically 10% from the measured ones, but small ones can be far off, and in four salts with nearly degenerate d orbitals Fe's Mössbauer splittings were mostly 1.6 to 3 times too large."}, "notes": ["The gradients are for atoms at rest. Vzz is the tensor's principal value of largest size. A coupling is the size of eQVzz/h, for the isotope's tabulated quadrupole moment Q (Stone, IAEA, INDC(NDS)-0833, 2021). A site's number counts its element's sites in the structure's order.", "Spin–orbit coupling is left out, which can move the gradients at and beside Gd. In our tests it moved some heavy elements' by next to nothing, and Bi's in Bi₂Se₃ by over half.", "The gradient at Gd is less sure than the known error says: in our tests on three metals, Gd's was 0.4 to 1.6 times the measured one.", "The gradients are those of the magnetic state, whose order, uneven filling of the orbitals or slight distortion can give a site a gradient or an asymmetry that the structure's symmetry forbids. Where it makes a site's atoms differ, the largest is given. An NQR line leaves out the hyperfine field of that order, which would split it.", "The remaining notes are on the crystal's structure and ground state.", "In a wide-gap oxide of Ti, V, Nb, Ta, Mo or W, the gap in r²SCAN is typically 0 to 15% below the measured edge of absorption, by our tests.", "r²SCAN can choose the wrong magnetic order, or give one to a crystal that really has none."], "caution": "The crystal's structure or ground state is in some doubt; see the notes after the results.", "values": {"sites": {"Gd": {"Vzz_1e21_V_per_m2": 7.63, "asymmetry": 0.0, "isotope": "155Gd", "quadrupole_coupling_size_MHz": 234, "highest_NQR_line_MHz": 117}, "Y": {"Vzz_1e21_V_per_m2": 3.21, "asymmetry": 0.0}, "V1": {"Vzz_1e21_V_per_m2": -3.59, "asymmetry": 0.0, "Vzz_axis": "along c", "isotope": "51V", "quadrupole_coupling_size_MHz": 4.52, "highest_NQR_line_MHz": 0.969}, "V2": {"Vzz_1e21_V_per_m2": -4.55, "asymmetry": 0.0, "Vzz_axis": "along c", "isotope": "51V", "quadrupole_coupling_size_MHz": 5.72, "highest_NQR_line_MHz": 1.23}, "O1": {"Vzz_1e21_V_per_m2": 1.97, "asymmetry": 0.76, "isotope": "17O", "quadrupole_coupling_size_MHz": 1.22, "highest_NQR_line_MHz": 0.335}, "O2": {"Vzz_1e21_V_per_m2": 1.96, "asymmetry": 0.7, "isotope": "17O", "quadrupole_coupling_size_MHz": 1.21, "highest_NQR_line_MHz": 0.337}}}, "structure": {"cell": {"a": 7.173, "c": 6.311}, "sites": [["Gd", "2a", 0, 0, 0], ["Y", "2c", 0, 0.5, 0.25], ["V", "2b", 0, 0, 0.5], ["V", "2d", 0, 0.5, 0.75], ["O", "8i", 0.1843, 0, 0.6713], ["O", "8i", 0.318, 0, 0.0759]], "relaxed_in": "r²SCAN", "starting_structure": "a calculated one from the Materials Project"}, "ground_state": {"method": "r²SCAN", "program": "our DFT code", "energy_above_hull_meV_per_atom": 1, "magnetic_order": "ferromagnetic", "kind_of_order_is_decided_in_this_method": false}, "repeats": [{"of": "a calculation of field gradients", "report": ["Electric field gradients at V, by VASP in r²SCAN, for the crystal at rest. Vzz is the tensor's principal value of largest size, in 10²¹ V/m², and η its asymmetry. C_Q is the size of eQVzz/h, for ⁵¹V, which has spin 7/2 and Q = −52 mb. Every atom is held where it was in our DFT code's calculation of the field gradients.", "V1: Vzz = −3.68 along c and η = 0, so ⁵¹V has C_Q = 4.63 MHz and its highest NQR line at 0.993 MHz.", "V2: Vzz = −4.68 along c and η = 0, so ⁵¹V has C_Q = 5.89 MHz and its highest NQR line at 1.26 MHz.", "Of these sites V2 counts, since its gradient is the largest.", "Vzz at other sites: Gd +7.44, Y +3.15, O1 +1.99, O2 +1.98.", "Spin–orbit coupling is left out, which can move the gradients at and beside Gd.", "In our tests in r²SCAN, gradients of over 10²¹ V/m² differed between the two codes by 2.5% in the median, and by 14% or more at one site in ten.", "The number of sites follows from the structure, which the repeat holds, so it isn't checked."]}], "notes_on_the_results": {"notes": ["By Löwdin's projections, V1's d orbitals hold 3.27 electrons, and dxy + dx²−y² − (dxz + dyz)/2 − dz² is −0.01, with z along the axis of Vzz; V2's d orbitals hold 3.27 electrons, and dxy + dx²−y² − (dxz + dyz)/2 − dz² is −0.02, with z along the axis of Vzz. These counts move charge from anions to cations, so they compare only between sites with like neighbours, and to about 0.03 electron. A positive imbalance makes Vzz more positive, but uneven p orbitals, which aren't counted, often outweigh it.", "The remaining notes are on the crystal's structure and ground state.", "The magnetic order is undecided, since the lowest states are too close to rank with confidence."]}, "run_times": {"this_property": ["Our DFT code, r²SCAN single point with electric field gradients (12 atoms, 256 k-points, spin-polarised): 68 s on 4 vCPUs (Intel Xeon).", "Our DFT code, r²SCAN single point (12 atoms, 256 k-points, spin-polarised): 54 s on 4 vCPUs (AMD EPYC).", "Together these used 8.1 vCPU-minutes."]}}